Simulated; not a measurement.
{"formula": "Ti2TeS6", "space_group": "C2/m", "property": "dielectric response", "method": {"name": "r²SCAN perturbation theory for the field, and r²SCAN+rVV10 finite displacements for the vibrations, at 0 K", "program": "dft", "known_error": "In our tests against measurements, in r²SCAN, electronic permittivities over 5, in transition metals' compounds, were typically 16% too high (12 crystals), and static ones over 40 were from 6 to 130% too high, the largest worst (8, mostly measured at room temperature)."}, "notes": ["The indices and the reflectance, at normal incidence, hold well below the gap and above the vibrations, and the polarisability is by Clausius and Mossotti's relation. A single permittivity is a mean over directions, and the single index and the reflectance follow from the mean electronic permittivity. The principal indices are listed lowest first, and the birefringence is their spread.", "Tensors have x along a and y in the plane of a and b, and a Born tensor is that of the atom at its site's listed position, with a row for each direction of the field. An element's sites are numbered in the structure's order.", "The listed frequencies are harmonic, at Γ and transverse, with each degenerate set given once. Stability away from Γ wasn't calculated.", "The values leave out spin–orbit coupling."], "caution": "Some of these results are doubtful; see the notes after them.", "structure": {"cell": {"a": 15.708, "b": 3.529, "c": 7.232, "beta": 103.86}, "sites": [["Ti", "4i", 0.3272, 0, 0.6569], ["Te", "2a", 0, 0, 0], ["S", "4i", 0.1703, 0, 0.1054], ["S", "4i", 0.1707, 0, 0.576], ["S", "4i", 0.489, 0, 0.7302]], "relaxed_in": "r²SCAN+rVV10", "starting_structure": "a calculated one from the Alexandria database"}, "values": {"static_permittivity": 85.2, "electronic_permittivity": 15.8, "ionic_permittivity": 69.4, "refractive_index": 3.97, "principal_refractive_indices": [2.39, 4.22, 4.881], "birefringence": 2.491, "reflectance_below_the_gap": 0.357, "electronic_polarisability_Å3_per_formula_unit": 38.6, "static_permittivity_tensor": [[62.5, 0, 67.8], [0, 106, 0], [67.8, 0, 87.3]], "electronic_permittivity_tensor": [[13.2, 0, 8.9], [0, 17.8, 0], [8.9, 0, 16.3]], "born_charges_e": [{"site": "Ti", "mean": 6.05, "tensor": [[4.56, 0, 3.86], [0, 7.84, 0], [3.87, 0, 5.75]]}, {"site": "Te", "mean": 6.29, "tensor": [[4.36, 0, 3.71], [0, 8.34, 0], [3.47, 0, 6.17]]}, {"site": "S1", "mean": -2.97, "tensor": [[-1.96, 0, -2.09], [0, -4.0, 0], [-1.42, 0, -2.96]]}, {"site": "S2", "mean": -3.19, "tensor": [[-2.35, 0, -2.06], [0, -4.1, 0], [-1.87, 0, -3.12]]}, {"site": "S3", "mean": -3.03, "tensor": [[-2.44, 0, -1.56], [0, -3.9, 0], [-2.31, 0, -2.76]]}], "infrared_active_frequencies_cm-1": [64, 65, 121, 132, 148, 164, 206, 225, 294, 305, 331, 365], "permittivity_that_each_adds": [3.19, 0.37, 24.6, 28.4, 11.8, 0.49, 0.06, 0.04, 0.12, 0.07, 0.14, 0.13], "other_optical_frequencies_cm-1": [78, 96, 141, 186, 236, 251, 256, 267, 280, 286, 323, 354], "highest_polar_longitudinal_frequency_cm-1": 377}, "ground_state": {"method": "r²SCAN+rVV10", "program": "dft", "energy_above_hull_meV_per_atom": 64, "magnetic_order": "none"}, "notes_on_the_results": {"notes": ["Light that passes straight through the layers has indices of 4.220 and 4.878, which differ by 0.659. The least direct gap is only 0.49 eV in r²SCAN+rVV10, whose gaps are usually too narrow, so the electronic permittivity and the figures that grow with it may be too large. In our tests r²SCAN's ε∞ was 7% above measurement in GaAs, but 29% in Cu₂O, whose band edge has d states.", "For a field straight across the layers the static permittivity is 6.12. Of the 69.4 that the ions add to the mean permittivity, 28.4 comes from the vibration at 132 cm⁻¹ (kinetic energy 52% S, 37% Ti and 11% Te), 24.6 from that at 121 cm⁻¹ (48% S and 45% Te) and 11.8 from that at 148 cm⁻¹ (48% S and 47% Ti). The lowest vibration that adds 0.1 or more is at 64 cm⁻¹ (40% Te, 39% S and 21% Ti), and adds 3.19. The polar vibrations' mean frequency, weighted by what each adds and taken over inverse squares, is 121 cm⁻¹.", "The lowest optical vibration's kinetic energy is 40% Te, 39% S and 21% Ti, and the highest one's 52% S and 40% Ti.", "With so narrow a gap the electronic permittivity can be far off.", "The structure's symmetry forbids piezoelectricity.", "The remaining notes are on the crystal's structure and ground state.", "In r²SCAN+rVV10, a gap as narrow as this crystal's is often half the real one, or less."]}, "run_times": {"this_property": ["r²SCAN+rVV10 finite-difference Γ-point phonons with their ground state (9 atoms, 225 k-points): 1.8 min on 16 vCPUs (Intel Xeon).", "r²SCAN DFPT permittivity and Born charges with their ground state (9 atoms, 225 k-points, 875-point k-mesh for the density and further k-points of its own for the field's response): 1.8 min on 16 vCPUs (Intel Xeon).", "Together these used 57 vCPU-minutes."]}}